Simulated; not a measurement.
{"formula": "C12H10CoN2O6", "space_group": "C2/c", "property": "magnetic ground state among collinear orders", "method": {"name": "r²SCAN+rVV10", "program": "dft", "known_error": "On insulators without a U in our tests, it told rightly whether a magnet has a net moment or is an antiferromagnet in 124 of 135, missed measured ordered moments by 0.4 μB on average, and gave an order to 9 of 22 that really have none. Its competing phases and elements may have used one too. Put on one zero, their energies agreed within 0.13 meV per atom in nine of ten, but about one magnetic run in fifty ended in another state."}, "notes": ["The moments are spins alone, and a site's is that within a sphere whose radius is about 0.4 of its atom's shortest bond.", "Without a U, the gap in r²SCAN+rVV10 of a compound with moments on an open d shell can be several times too narrow."], "caution": "Some of these results are doubtful; see the notes after them.", "values": {"magnetic_order": "antiferromagnetic", "kind_of_order_is_decided_in_this_method": true, "net_moment_μB_per_formula_unit": 0.0, "site_moments_μB": {"N": [0.04, -0.04], "Co": [2.56, -2.56]}, "list_of_orders": [{"order": "the ground state's order (spins opposed in half of the Co–Co pairs at 6.79 Å and none at 7.19 Å)", "energy_meV_per_magnetic_atom": -1.4}, {"order": "spins opposed in half of the Co–Co pairs at 6.79 Å and half at 7.19 Å", "energy_meV_per_magnetic_atom": -1.3}, {"order": "spins opposed in half of the Co–Co pairs at 6.79 Å and all at 7.19 Å", "energy_meV_per_magnetic_atom": -1.3}, {"order": "spins opposed in all of the Co–Co pairs at 6.79 Å and all at 7.19 Å", "energy_meV_per_magnetic_atom": -0.1}, {"order": "parallel spins", "energy_meV_per_magnetic_atom": 0}]}, "structure": {"cell": {"a": 11.088, "b": 7.823, "c": 12.848, "beta": 99.31}, "sites": [["N", "8f", 0.0654, 0.0896, 0.3428], ["H", "8f", 0.1262, 0.2962, 0.0268], ["H", "8f", 0.1509, 0.2392, 0.4635], ["H", "8f", 0.1872, 0.4354, 0.2022], ["H", "8f", 0.2133, 0.0112, 0.084], ["H", "8f", 0.2492, 0.2654, 0.2602], ["Co", "4e", 0, 0.2943, 0.25], ["C", "8f", 0.0229, 0.3748, 0.6476], ["C", "8f", 0.0285, 0.0667, 0.8061], ["C", "8f", 0.0437, 0.2084, 0.874], ["C", "8f", 0.1127, 0.1879, 0.9738], ["C", "8f", 0.1277, 0.1087, 0.4399], ["C", "8f", 0.1585, 0.0288, 0.0069], ["O", "8f", 0.0391, 0.4891, 0.3631], ["O", "8f", 0.1374, 0.3654, 0.6712], ["O", "8f", 0.1776, 0.3117, 0.2142]], "relaxed_in": "r²SCAN+rVV10", "starting_structure": "a measured one from the Crystallography Open Database"}, "ground_state": {"method": "r²SCAN+rVV10", "program": "dft", "energy_above_hull_meV_per_atom": 179}, "notes_on_the_results": {"notes": ["By their coarse meshes of k-points, the list's energies can be several meV off.", "Spins are opposed in half of the Co–Co pairs at 6.79 Å and in none at 7.19 Å. The spins form (110) layers 2.6 to 3.7 Å apart, two up and two down. With its spins parallel, the net moment is 3.00 μB per formula unit, which counts the spin outside the spheres too.", "This is the lowest state found from ten collinear starts. The list's distances and energies, per Co, are from rougher runs with fewer k-points, on the structure relaxed from parallel spins. With the full k-points, and relaxed only where that promised a gain, this state lies 1.4 meV per Co below parallel spins. Relaxing this order promised next to no gain, so its structure is the one to which the parallel start relaxed. The list leaves out further states, from −0.1 up."]}}